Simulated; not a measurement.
{"formula": "Pr6RuBr10", "space_group": "P-1", "property": "surface energy and band edges", "of": {"face": "(0 0 1)", "termination": "Br, with Br at 0.76 Å, Br at 1.49 Å and Pr at 1.80 Å beneath it as cut"}, "method": {"name": "r²SCAN+rVV10 on a slab, with HSE06 for the band edges that are marked so", "program": "our DFT code", "known_error": "Magnets with a gap are untested, and on ten faces of other crystals ionisation energies were on average 0.8 eV too low in r²SCAN and 0.4 eV off in HSE06, and up to 1.7 and 1.1 too low."}, "notes": ["The slab was started in the crystal's magnetic order, and no other was tried at the face.", "The cut breaks 2.9 Pr–Br (3.15 Å) bonds per nm², for the two new faces together.", "The slab's atoms weren't shaken in DFT, so any distortion that orders the orbitals at the face may have been missed. In our tests with a U on six faces whose ions have a choice of orbitals, shaking lowered two surface energies, by 12 and 23%.", "The band edges leave out the 4f levels of Pr, which may really lie in the gap and set the ionisation energy or the affinity.", "The slab is bare and stoichiometric. A learned potential (PET-OMat) chose its cut and starting positions, from which r²SCAN+rVV10 relaxed it, with its middle held. A reconstruction may have been missed.", "The remaining notes are on the crystal's structure and ground state.", "Pr is calculated as trivalent, with its 4f electrons held in the core, so their moment and levels are left out. Its PAW file is pslibrary's, regenerated with an added f projector that was set by agreement with VASP.", "r²SCAN+rVV10 can choose the wrong magnetic order, or give one to a crystal that really has none."], "caution": "The crystal's structure or ground state is in some doubt; see the notes after the results.", "values": {"surface_energy_J_per_m2": 0.17, "ionisation_energy_eV": 4.03, "electron_affinity_eV": 3.69, "ionisation_energy_hse06_eV": 4.17, "electron_affinity_hse06_eV": 3.51, "gap_at_face_eV": 0.33, "tensile_surface_stress_averaged_over_directions_N_per_m": 0.1, "outer_atoms_move_out_from_slab_middle_A": {"Br": 0.04}}, "structure": {"cell": {"a": 7.627, "b": 9.436, "c": 9.352, "alpha": 110.23, "beta": 97.63, "gamma": 107.48}, "sites": [["Pr", "2i", 0.0188, 0.6935, 0.8986], ["Pr", "2i", 0.1234, 0.0423, 0.7508], ["Pr", "2i", 0.3873, 0.1553, 0.1992], ["Ru", "1a", 0, 0, 0], ["Br", "2i", 0.0976, 0.3706, 0.8267], ["Br", "2i", 0.1785, 0.7224, 0.6273], ["Br", "2i", 0.2715, 0.0783, 0.462], ["Br", "2i", 0.3831, 0.4813, 0.2856], ["Br", "2i", 0.4472, 0.8223, 0.082]], "relaxed_in": "r²SCAN+rVV10", "starting_structure": "a calculated one from the Materials Project", "slab": {"atoms": 102, "thickness_A": 25.4, "surface_cell": {"a": 10.2, "b": 13.8, "gamma": 77.3}}}, "ground_state": {"method": "r²SCAN+rVV10", "program": "our DFT code", "energy_above_hull_meV_per_atom": 0, "magnetic_order_without_4f_moments": "antiferromagnetic"}, "notes_on_the_results": {"notes": ["The band edges in HSE06 rest on its gap for the crystal, of 0.66 eV. In our tests on eight semiconductors of Ru or Ir, HSE06's gaps were 0.3 eV wider than measured on average, and r²SCAN's were the nearer in six.", "The remaining notes are on the crystal's structure and ground state.", "In r²SCAN+rVV10, a gap as narrow as this crystal's is often half the real one, or less."]}, "run_times": {"this_property": ["The learned potential PET-OMat, first guess at the structure, which DFT may not use (34 atoms): 14 s on 4 vCPUs (AMD EPYC).", "The learned potential PET-OMat, screening and relaxations of candidate slabs, 5 runs: from 8 s (at most 96 atoms) to 9.0 min (at most 200 atoms, 10 faces) on 16 vCPUs, summing to 17 min.", "Our DFT code, r²SCAN+rVV10 relaxation in a fixed cell, 4 runs (6 k-points, spin-polarised, cell with vacuum): from 2.5 min (68 atoms, 6 steps) to 5.5 min (102 atoms, 4 steps) on 16 vCPUs (AMD EPYC), summing to 14 min.", "Our DFT code, r²SCAN+rVV10 relaxation in a fixed cell, 2 runs (4 k-points, spin-polarised, cell with vacuum): 3.0 min (102 atoms, 6 steps) and 6.9 min (170 atoms, 5 steps) on 32 vCPUs.", "Our DFT code, r²SCAN+rVV10 single point, 11 runs (spin-polarised): from 30 s (34 atoms, 28 k-points) to 2.6 min (102 atoms, 9 k-points, cell with vacuum) on 16 vCPUs (AMD EPYC), summing to 15 min.", "Our DFT code, r²SCAN+rVV10 single point (170 atoms, 4 k-points, spin-polarised, cell with vacuum): 7.4 min on 32 vCPUs (Intel Xeon).", "Our DFT code, r²SCAN+rVV10 single point with band energies, 4 runs (spin-polarised): from 19 s (34 atoms, 8 k-points, bands at 1 k-point) to 8.7 min (102 atoms, 9 k-points, bands at 14 k-points, cell with vacuum) on 16 vCPUs (AMD EPYC), summing to 15 min.", "Our DFT code, r²SCAN+rVV10 single point with band energies (170 atoms, 4 k-points, bands at 14 k-points, spin-polarised, cell with vacuum): 19 min on 32 vCPUs (Intel Xeon).", "Our DFT code, HSE06 single point with band energies, 2 runs (34 atoms, 4 k-points, bands at 1 k-point, spin-polarised): 12 to 13 min each on 32 vCPUs (AMD EPYC).", "Our DFT code, PBEsol+U single point, 4 runs (34 atoms, 4 k-points, spin-polarised): 46 to 54 s each on 4 vCPUs (AMD EPYC), summing to 3.3 min.", "Our DFT code, PBEsol+U search for the lowest filling of the orbitals (34 atoms, 4 k-points, spin-polarised, light settings): 33 s on 4 vCPUs (AMD EPYC).", "Our DFT code, HSE06 single point, 2 runs (68 atoms, 4 k-points, spin-polarised, cell with vacuum): 2.2 to 3.2 h each on 32 vCPUs (Intel Xeon).", "Our DFT code, HSE06 single point, out of memory (102 atoms, 2 k-points, spin-polarised, cell with vacuum): 12 s on 16 vCPUs (AMD EPYC).", "Together these used 224 vCPU-hours.", "These runs were for 3 cuts of its faces together."]}}